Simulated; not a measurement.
{"formula": "LaCuAlSi2", "space_group": "I-4m2", "property": "Bader charges", "method": {"name": "r²SCAN, with Bader's analysis of the density", "program": "our DFT code", "known_error": "In our tests on over 100 crystals, our DFT code's and VASP's mean charges of an element differed by 0.01 e in the median, and by about 0.3 e at most, in perchlorates, where our DFT code's match a calculation with all the electrons."}, "notes": ["A Bader charge is not an oxidation state: in a salt it's usually smaller, and in an alloy it also counts how the atoms share the space.", "Our own script averages the atoms' charges, and gives any maximum of the density on a bond between two like atoms of a non-metal or metalloid to those atoms.", "Electrons between the atoms, as in an electride, count as an atom's unless the density has a maximum there."], "values": {"mean_charges_e": {"La": 1.4, "Cu": -0.27, "Al": 1.75, "Si": -1.44}, "mean_basin_volumes_Å3": {"La": 21.4, "Cu": 15.1, "Al": 7.8, "Si": 23.2}}, "structure": {"cell": {"a": 4.124, "c": 10.668}, "sites": [["La", "2a", 0, 0, 0], ["Cu", "2c", 0, 0.5, 0.25], ["Al", "2d", 0, 0.5, 0.75], ["Si", "4e", 0, 0, 0.3837]], "relaxed_in": "r²SCAN", "starting_structure": "a calculated one from the Alexandria database"}, "ground_state": {"method": "r²SCAN", "program": "our DFT code", "energy_above_hull_meV_per_atom": 60, "magnetic_order": "none"}, "run_times": {"this_property": ["Our DFT code, r²SCAN single point with Bader charges (5 atoms, 972 k-points): 16 s on 4 vCPUs (AMD EPYC)."]}}